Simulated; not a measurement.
{"formula": "LiCuIn2Se4", "space_group": "I-4", "property": "electric field gradients and quadrupole couplings", "method": {"name": "r²SCAN+rVV10", "program": "dft", "known_error": "In our tests on 74 crystals, 83 quadrupole couplings of various elements lay typically 10% from the measured ones, and within 25% four times in five, though small ones can be far off."}, "notes": ["The gradients are for atoms at rest. Vzz is the tensor's principal value of largest size. A coupling is the size of eQVzz/h, for the isotope's tabulated quadrupole moment Q (Stone, IAEA, INDC(NDS)-0833, 2021). A site's number counts its element's sites in the structure's order.", "Spin–orbit coupling is left out, which can move the gradients at and beside In. In our tests it moved some heavy elements' by next to nothing, and Bi's in Bi₂Se₃ by over half.", "The remaining notes are on the crystal's structure and ground state.", "r²SCAN+rVV10 puts Cu's and Ag's filled d levels too high, so such a compound's gap is typically 0.6 to 1.1 eV too narrow, and can close."], "structure": {"cell": {"a": 5.832, "c": 11.72}, "sites": [["Li", "2a", 0, 0, 0], ["Cu", "2c", 0, 0.5, 0.25], ["In", "2b", 0, 0, 0.5], ["In", "2d", 0, 0.5, 0.75], ["Se", "8g", 0.2291, 0.257, 0.1281]], "relaxed_in": "r²SCAN+rVV10", "starting_structure": "a calculated one from the Materials Project"}, "values": {"sites": {"Li": {"Vzz_1e21_V_per_m2": 0.0}, "Cu": {"Vzz_1e21_V_per_m2": 0.58, "asymmetry": 0.0, "Vzz_axis": "along c", "isotope": "63Cu", "quadrupole_coupling_size_MHz": 3.07, "highest_NQR_line_MHz": 1.53}, "In1": {"Vzz_1e21_V_per_m2": -0.94, "asymmetry": 0.0, "isotope": "115In", "quadrupole_coupling_size_MHz": 17.6, "highest_NQR_line_MHz": 2.93}, "In2": {"Vzz_1e21_V_per_m2": 0.89, "asymmetry": 0.0, "isotope": "115In", "quadrupole_coupling_size_MHz": 16.5, "highest_NQR_line_MHz": 2.76}, "Se": {"Vzz_1e21_V_per_m2": -20.8, "asymmetry": 0.5}}}, "ground_state": {"method": "r²SCAN+rVV10", "program": "dft", "energy_above_hull_meV_per_atom": 5, "magnetic_order": "none"}, "notes_on_the_results": {"notes": ["By Löwdin's projections, Cu's d orbitals hold 9.83 electrons, and dxy + dx²−y² − (dxz + dyz)/2 − dz² is +0.01, with z along the axis of Vzz. These counts move charge from anions to cations, so they compare only between sites with like neighbours, and to about 0.03 electron. A positive imbalance makes Vzz more positive, but uneven p orbitals, which aren't counted, often outweigh it.", "At Li, Vzz is under 0.005 in size, and is counted as zero."]}, "run_times": {"this_property": ["r²SCAN+rVV10 single point with electric field gradients (8 atoms, 200 k-points): 38 s on 4 vCPUs (Intel Xeon).", "r²SCAN+rVV10 single point (8 atoms, 200 k-points): 70 s on 4 vCPUs (Intel Xeon).", "Together these used 7.2 vCPU-minutes."]}}